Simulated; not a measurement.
{"formula": "Li3NbO4", "space_group": "I-43m", "property": "point defect", "of": {"defect": "interstitial O"}, "method": {"name": "r²SCAN supercell at one k-point, searched from several starting structures in PBEsol, corrected for its size, and set against HSE06's band edges, with the energies of the states that are stable or nearly so from a larger supercell of 256 atoms", "program": "VASP 6.6.1, with our DFT code for the band edges and the permittivity, and pydefect 0.10.1 for the correction", "known_error": "This sort of defect wasn't checked systematically, but donors' levels deeper than 0.1 eV were 0.4 eV from measured ones on average, and anion vacancies' 0.6 eV; formation energies were 0.5 eV off for Schottky and Frenkel pairs, nearly all in halides, and a like calculation of neutral oxygen vacancies was 0.8 eV off; those tests had no larger supercell."}, "notes": ["The remaining notes are on the crystal's structure and ground state.", "In a wide-gap oxide of Ti, V, Nb, Ta, Mo or W, the gap in r²SCAN is typically 0 to 15% below the measured edge of absorption, by our tests."], "caution": "Some of these results are doubtful; see the notes after them.", "values": {"host_band_gap_eV": 5.51, "stable_charges": [2, 1, 0, -2], "transition_levels": [{"charges": "+2/+1", "above_valence_band_eV": 0.85, "below_conduction_band_eV": 4.66}, {"charges": "+1/0", "above_valence_band_eV": 1.23, "below_conduction_band_eV": 4.29}, {"charges": "0/-2", "above_valence_band_eV": 3.52, "below_conduction_band_eV": 2.0}], "formation_energy_with_fermi_level_at_valence_band_top_eV": {"+2": 0.45, "+1": 1.3, "0": 2.53, "-2": 9.56}, "formation_energy_with_fermi_level_in_mid_gap_eV": 2.53, "growth_for_these_energies": {"favours_the_defect": "most", "chemical_potentials_from_elements_at_0_K_eV": {"O": -1.1}, "in_equilibrium_with": ["O₂ gas at 1000 K and 1 bar"]}, "opposite_growth": {"chemical_potentials_from_elements_at_0_K_eV": {"O": -4.39}, "in_equilibrium_with": ["solid Li₈Nb₂O₉ from the Materials Project", "solid LiNbO₂ from the Materials Project"], "adds_to_formation_energy_eV": 3.29}, "unpaired_electrons": {"+2": 2, "+1": 1, "0": 0, "-2": 0}}, "structure": {"cell": {"a": 8.397}, "sites": [["Li", "24g", 0.1211, 0.1211, 0.3937], ["Nb", "8c", 0.3594, 0.3594, 0.3594], ["O", "8c", 0.1134, 0.1134, 0.1134], ["O", "24g", 0.123, 0.123, 0.6372]], "relaxed_in": "r²SCAN", "starting_structure": "a measured one from the Crystallography Open Database"}, "ground_state": {"method": "r²SCAN", "program": "our DFT code", "energy_above_hull_meV_per_atom": 0, "magnetic_order": "none"}, "notes_on_the_results": {"notes": ["Charges from +2 to −2 were calculated, in a supercell of 128 atoms whose images lie 11.9 Å apart. There, at one mean-value k-point, away from Γ, VASP relaxed 34 defect structures with PBEsol, and then, with r²SCAN, the best at each charge that the defect held. A relaxation stops, often at its first step in the second functional, once it is predicted to gain under 4 meV more in the first or 8 meV in the second, and that gain is counted. One that runs out of steps may have up to 50 meV left. The size correction (after Kumagai and Oba) uses a static permittivity of 17.3.", "Aligned by the mean electrostatic potential, HSE06's valence-band top lies 0.73 eV below r²SCAN's, and its conduction-band bottom 0.32 eV above r²SCAN's, whose gap is 4.47 eV with the supercell's settings. Unless it is said below, a deep level stays put while those edges move, so its depth changes by that edge's shift.", "With r²SCAN, VASP also relaxed the states that are stable or nearly so in a larger supercell, of 256 atoms whose images lie 14.5 Å apart, and corrected them likewise. That changed their energies by 0.00 eV at +2, −0.03 eV at +1, −0.03 eV at 0, −0.11 eV at −1, −0.10 eV at −1 with the hole trapped and −0.04 eV at −2. The results include those changes, while the structures, the relaxation that follows a capture and any other state's energy are the first cell's. Counting from the valence-band top, the first cell alone gave (+2/+1) at 0.89 eV; (+1/0) at 1.22 eV; (0/−2) at 3.53 eV.", "The level (0/−2) takes more than one electron at once (negative U), and there the charge −1 lies 0.44 eV higher with its hole self-trapped (and its self-interaction taken out).", "At a charge of −2, it has 2 Li at 1.82 Å and 2 Nb at 2.02 Å, and 2 O atoms have moved 0.8 Å away from it. At a charge of 0, it has 1 O at 1.48 Å, and one O atom has moved 0.7 Å away from it. At a charge of +1, with one unpaired electron and 73% of the atoms' spin on two O, it has 1 O at 1.35 Å. At a charge of +2, with two unpaired electrons and 62% of the atoms' spin on two O, it has 1 O at 1.30 Å.", "From its element at 0 K, whatever else that would form, it costs 1.10 eV less.", "The following capture's numbers are only for information, and aren't settled, since one of its two states is never stable. At a charge of −1 the defect can capture an electron from the conduction-band bottom, which frees 2.44 eV. The atoms then move, by 2.1 amu^½ Å in mass-weighted distance, and give 1.28 eV to phonons, so the emission peaks at 1.15 eV. Of that relaxation, 0.37 eV is the correction for the cell's size, mostly for the ions' polarisation beyond it. The motion and its forces are only those within the cell. By the forces that set off that motion, the phonons' mean energy is 71 meV, and so the Huang–Rhys factor is 18. That makes the band 0.71 eV wide at half its height in the cold, and 0.76 eV at 300 K. The two states' parabolas cross 0.26 eV up, which is the classical barrier to capture without light. Any error in HSE06's gap passes into these energies. This capture is at the level (−1/−2), 3.08 eV above the valence-band top and 2.44 eV below the conduction-band bottom. That isn't among the levels above, since the state at a charge of −1 misses being stable by 0.44 eV where it comes nearest. In that state the hole traps itself. It is shared by two O, which close from 2.26 to 2.04 Å and hold 46% and 23% of its orbital.", "With the Fermi level at the valence-band top, the formation energy is 6.49 eV at a charge of −1. By these runs that charge is never stable.", "O₂ is taken as no richer than at 1000 K and 1 bar, and all else is at 0 K. With the Fermi level less than 0.73 eV below the conduction-band bottom its energy is below zero, so it would form until it had pushed the Fermi level back.", "By this method, the last hole at a charge of +2 is bound hardly more deeply, if at all, than one that traps itself in the perfect crystal, which gains 0.74 eV with its self-interaction avoided. So it may belong or pass to the host, and that charge may not be stable. Each charge's spin was chosen at a k-point that splits degenerate levels, and in PBEsol unless another came close there, so a higher one may be the true one. Only its likeliest places were calculated, so a lower one may have been missed. Only the nearest neighbours are listed, so longer bonds may be left out. In such a compound of Nb, HSE06's gap may be too wide as well as too narrow, and the levels' depths err with it. The edges' error also passes into the formation energies of charged states, and of those with a shallow or localised carrier."]}, "run_times": {"this_property": ["Our DFT code, r²SCAN single point (32 atoms, 32 k-points): 11 s on 4 vCPUs (AMD EPYC).", "Our DFT code, HSE06 single point with band energies (32 atoms, 3×3×3 k-mesh, bands at 3 k-points): 59 s on 16 vCPUs (AMD EPYC).", "Our DFT code, r²SCAN single point with band energies (32 atoms, 4×4×4 k-mesh, bands at 4 k-points): 7 s on 4 vCPUs (AMD EPYC).", "Our DFT code, r²SCAN DFPT Γ-point phonons, permittivity and Born charges with their ground state (32 atoms, 32 k-points, further k-points of its own for the field's response): 29 s on 16 vCPUs (AMD EPYC).", "pydefect, finite-size charge corrections, 40 runs: 2 to 7 s each on 4 vCPUs (AMD EPYC), summing to 1.8 min.", "Its runs, timed or not, include those on the perfect crystal, and any on an element, but not those behind its hull of competing phases."]}}